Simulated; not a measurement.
{"formula": "TiB2", "space_group": "P6/mmm", "property": "relaxed structure and ground state", "method": {"name": "r²SCAN", "program": "VASP 6.6.1", "in_general": "The crystal is relaxed with density functional theory in VASP, a plane-wave PAW code, using r²SCAN, a meta-GGA functional, with spin. DFT starts from a learned potential's guess (PET-MAD or PET-OMat) where that lies near the starting structure, and from the starting structure too where the guess goes far. A few collinear magnetic orders are tried wherever a moment survives, and the relaxation keeps the starting symmetry unless such an order lowers it. All this is at 0 K, for perfectly ordered crystals, without zero-point energy, spin–orbit coupling, a Hubbard U or long-range dispersion forces. VASP gives the energies, forces and stresses, and our own optimiser moves the atoms and the cell, with the stress corrected for the finite cutoff."}, "structure": {"cell": {"a": 3.025, "c": 3.223}, "sites": [["Ti", "1a", 0, 0, 0], ["B", "2d", "1/3", "2/3", 0.5]], "relaxed_in": "r²SCAN", "starting_structure": "a measured one from the Crystallography Open Database", "before_relaxation": {"space_group": "P6/mmm", "cell": {"a": 3.029, "c": 3.228}, "sites": [["Ti", "1a", 0, 0, 0], ["B", "2d", "1/3", "2/3", 0.5]]}}, "values": {"volume_Å3_per_atom": 8.51, "density_g_per_cm3": 4.52, "formation_energy_eV_per_atom": -1.121, "cohesive_energy_eV_per_atom": 6.79, "band_gap_eV": 0.0, "magnetic_order": "none"}, "measured": ["Measured at an unlisted temperature: a = 3.029 Å and c = 3.228 Å (Möhr et al., Zeitschrift für anorganische und allgemeine Chemie, 1996; COD 2002799). The relaxed volume is 0.4% smaller."], "notes_on_the_results": {"notes": ["Relaxed TiB₂: space group P6/mmm, 3 atoms in the primitive cell, 8.51 Å³ per atom, 4.52 g/cm³", "Neighbours: Ti has 12 B at 2.38 Å and 8 Ti (6 at 3.02 and 2 at 3.22 Å). B has 3 B at 1.75 Å and 6 Ti at 2.38 Å.", "Formation energy: −1.121 eV per atom, from ω-Ti (space group P6/mmm, lower in r²SCAN than its usual form) and α-rhombohedral B (space group R-3m).", "Cohesive energy: 6.79 eV per atom, from free atoms. The elements' own are Ti 4.67, B 6.16.", "Magnetism: no moments. No lower state came from starting with parallel spins.", "Band gap (r²SCAN): none, so it is a metal. Its electrons could fill whole bands, but these overlap the next by at least 0.79 eV. The density of states at the Fermi level, averaged over about 0.1 eV, is 0.12 per eV per atom."]}, "run_times": {"this_calculation": ["VASP, r²SCAN single point, 3 runs (3 atoms, light settings): from 23 s (6×6×6 k-mesh, spin-polarised) to 30 s (1,210 k-points) on 4 vCPUs, summing to 81 s.", "The learned potential PET-OMat, finite-difference Hessian to precondition DFT's relaxation, 2 runs (3 atoms): 11 to 14 s each on 4 vCPUs (Intel Xeon).", "VASP, r²SCAN relaxation, 2 runs (3 atoms, 2 steps): 35 s (900 k-points) and 67 s (5,100 k-points) on 4 vCPUs.", "VASP, r²SCAN single point with band energies (3 atoms, 2,028 k-points, bands at 317 k-points): 64 s on 4 vCPUs (AMD EPYC).", "Together these used 18 vCPU-minutes."]}}